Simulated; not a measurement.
{"material": "amorphous Ti₃₀Ga₂₉Ge₂₁Si₂₀ oxide", "family": "optical oxide films and glasses", "design": {"base": "Ti", "second": "Ge", "second_percent": 21, "third": "Ga", "third_percent": 29, "fourth": "Si", "fourth_percent": 20}, "nominal_atomic_percent": {"Ga": 10.16, "Ge": 7.36, "O": 64.97, "Si": 7.01, "Ti": 10.51}, "method": "One cell of this glass, which learned potentials quenched from the melt and DFT then relaxed. One cell's values scatter about the glass's. Springs kept the hot anions from pairing. So fast a quench leaves more disorder than a real glass has, and the composition may really crystallise or unmix. VASP then calculated the cells in r²SCAN+rVV10 at one k-point, without spin. A cell counts as relaxed if no force is over 0.15 eV/Å. A learned potential proposes how the ions follow a strain or a field, and directions in which it slides are pinned. That can leave one cell's modulus a fifth too high. The moduli are Voigt's averages, an upper bound. Neighbours are counted within 1.32 times the cation's usual distance to its three nearest anions, and their means are over the cations. The mean bond length averages each kind of bond's median. The formation energy is from the elements' crystals and molecules, whose runs had their own cutoff and k-meshes, with no correction. The electrons' responses are plain r²SCAN's. The spectrum is of independent electrons on a finer mesh, with the empty bands raised by HSE06's shift. Tauc's line is fitted where α is 30,000 to 200,000 per cm, and no gap is given where it ends well below the cells' lowest transitions. The index is at 633 nm, from ε∞ in a finite field, with that spectrum's dispersion.", "check_against_measurements": {"summary": "Against measurements on dense films and bulk glasses of oxides and oxynitrides, this method's mean error, and its root-mean-square error in a change, were: density 1% low and 5% (45 cases); Young's modulus 18% low and 21% (29 cases); index 1% high and 3% (34 cases); dielectric constant κ 3% low and 37% (76 cases); Tauc gap 13% low and 23% (31 cases, and 1 with no value). Over amorphous materials of all sorts, they were 1% high and 2% for 50 bond lengths, and 1% high and 13% for 53 coordination numbers. No formation energy or thermal conductivity was compared.", "properties": {"density": {"bar": "met", "least_change_taken_as_resolved": "12%"}, "Young's modulus": {"bar": "missed, with an error in a change of 21% (23% among films), against a bar of 11% and 64% for predicting no change", "least_change_taken_as_resolved": "26%"}, "refractive index": {"bar": "missed, with an error in a change of 4.1% among films, against a bar of 3.5% and 19% for predicting no change", "least_change_taken_as_resolved": "7%"}, "dielectric constant κ": {"bar": "missed, with an error in a change of 37% (45% among films), against a bar of 15% and 90% for predicting no change", "least_change_taken_as_resolved": "57%"}, "Tauc gap": {"bar": "missed, with an error in a change of 23%, against a bar of 9% and 39% for predicting no change", "least_change_taken_as_resolved": "26%"}, "mean bond length": {"bar": "missed, with an error in a change of 2.7% among films, against a bar of 2% and 22% for predicting no change", "least_change_taken_as_resolved": "4%"}, "mean coordination number": {"bar": "missed, with an error in a change of 13% (15% among films), against a bar of 10% and 69% for predicting no change", "least_change_taken_as_resolved": "17%"}}}, "atoms_in_the_cell": {"Ga": 10, "Ge": 8, "O": 65, "Si": 7, "Ti": 10}, "density_g_per_cm3": 3.587, "youngs_modulus_gpa": 69.297, "mean_coordination": 4.371, "mean_bond_length_angstrom": 1.793, "formation_energy_ev_per_atom": -2.485, "static_dielectric_constant": 8.835, "refractive_index": 1.812, "tauc_gap_ev": 4.846, "bulk_modulus_gpa": 46.65, "shear_modulus_gpa": 27.665, "electronic_dielectric_constant": 3.18, "hse06_gap_between_levels_at_gamma_ev": 4.117, "failures": [], "structure_from_the_learned_potential": {"cubic_cell_side_angstrom": 11.213, "positions_angstrom": {"Ga": [[9.149, 6.093, 5.005], [7.246, 5.728, 0.801], [0.699, 7.475, 3.939], [9.749, 6.552, 10.639], [3.987, 6.965, 5.183], [0.626, 1.844, 5.52], [10.473, 0.772, 10.99], [6.201, 4.083, 5.981], [5.31, 2.121, 7.757], [1.625, 8.479, 6.697]], "Ge": [[7.59, 9.475, 7.664], [0.465, 9.022, 9.546], [10.685, 3.716, 9.84], [4.503, 10.527, 6.668], [3.011, 3.957, 5.944], [7.889, 10.591, 10.812], [6.743, 7.907, 3.55], [5.012, 5.97, 9.821]], "O": [[0.335, 9.253, 7.777], [2.237, 7.542, 5.241], [8.581, 4.436, 4.532], [0.094, 2.184, 10.187], [0.089, 1.127, 3.99], [8.608, 4.698, 1.773], [8.209, 9.88, 9.221], [1.908, 1.826, 2.184], [1.7, 4.901, 6.624], [9.031, 9.892, 6.672], [6.046, 5.675, 8.454], [8.831, 10.85, 4.105], [2.132, 6.652, 11.178], [4.238, 0.993, 6.836], [0.013, 8.735, 5.163], [2.017, 9.328, 10.248], [10.607, 6.105, 3.739], [4.504, 9.973, 5.009], [10.087, 7.097, 1.154], [6.969, 5.731, 6.087], [6.208, 10.821, 11.159], [3.164, 9.548, 7.301], [3.726, 5.106, 4.771], [10.698, 3.136, 6.301], [1.075, 5.208, 1.801], [10.803, 10.574, 9.719], [6.438, 0.542, 4.602], [4.623, 7.713, 9.814], [8.716, 9.401, 0.604], [4.524, 3.689, 6.887], [10.35, 4.815, 11.132], [8.166, 7.806, 4.731], [1.675, 7.679, 2.448], [6.97, 2.904, 7.211], [0.703, 4.743, 8.988], [7.642, 7.469, 2.08], [9.838, 8.811, 2.96], [6.341, 9.558, 3.199], [4.458, 0.274, 2.858], [6.38, 5.121, 2.395], [8.613, 1.715, 5.567], [5.327, 7.009, 3.901], [11.069, 7.397, 9.706], [5.616, 1.631, 9.439], [7.417, 7.774, 7.594], [7.987, 6.533, 10.561], [5.976, 3.639, 4.255], [4.335, 10.506, 9.415], [3.487, 5.178, 9.368], [0.284, 0.49, 6.749], [6.16, 10.328, 7.246], [3.965, 1.021, 0.18], [10.19, 6.051, 6.516], [2.305, 2.526, 5.32], [2.208, 7.469, 8.298], [4.902, 7.336, 6.708], [10.792, 3.139, 2.377], [3.585, 5.883, 2.088], [9.235, 1.133, 8.137], [4.317, 3.196, 2.206], [5.609, 5.317, 0.046], [8.673, 0.889, 10.937], [10.976, 0.561, 1.463], [7.96, 2.004, 3.021], [9.626, 3.915, 8.422]], "Si": [[0.317, 1.652, 2.493], [7.972, 0.994, 4.278], [5.043, 0.432, 10.347], [5.416, 10.723, 3.878], [2.145, 6.403, 1.579], [6.294, 6.681, 7.22], [9.084, 8.248, 1.654]], "Ti": [[1.959, 6.082, 9.484], [3.465, 8.941, 9.188], [10.538, 4.885, 2.059], [3.636, 1.569, 1.87], [4.702, 4.755, 2.984], [8.866, 2.527, 7.146], [9.515, 9.309, 4.67], [11.142, 4.701, 7.143], [10.348, 10.894, 7.742], [7.62, 3.813, 3.186]]}}, "structure_relaxed_by_dft": {"cubic_cell_side_angstrom": 11.149, "positions_angstrom": {"Ga": [[8.994, 6.049, 5.036], [7.194, 5.674, 0.779], [0.632, 7.493, 3.871], [9.685, 6.503, 10.582], [3.968, 6.971, 5.13], [0.643, 1.84, 5.505], [10.39, 0.77, 10.965], [6.185, 4.075, 5.926], [5.298, 2.123, 7.728], [1.567, 8.442, 6.614]], "Ge": [[7.569, 9.449, 7.642], [0.471, 8.96, 9.535], [10.612, 3.675, 9.79], [4.468, 10.478, 6.649], [3.003, 3.962, 5.902], [7.833, 10.538, 10.813], [6.706, 7.943, 3.521], [5.006, 5.853, 9.71]], "O": [[0.333, 9.213, 7.777], [2.214, 7.487, 5.166], [8.549, 4.346, 4.51], [0.116, 2.149, 10.135], [0.074, 1.051, 4.014], [8.555, 4.669, 1.749], [8.147, 9.83, 9.218], [1.84, 1.842, 2.159], [1.688, 4.901, 6.592], [9.017, 9.871, 6.654], [6.064, 5.593, 8.344], [8.674, 10.715, 4.02], [2.115, 6.568, 11.083], [4.183, 1.008, 6.829], [0.048, 8.717, 5.21], [2.048, 9.249, 10.204], [10.488, 6.076, 3.75], [4.438, 9.927, 4.976], [10.065, 7.04, 1.16], [7.015, 5.73, 6.002], [6.142, 10.731, 0.013], [3.124, 9.481, 7.247], [3.725, 5.096, 4.724], [10.627, 3.13, 6.254], [1.067, 5.169, 1.84], [10.75, 10.515, 9.717], [6.337, 0.583, 4.568], [4.598, 7.59, 9.734], [8.739, 9.392, 0.666], [4.515, 3.69, 6.841], [10.286, 4.772, 11.083], [8.112, 7.846, 4.733], [1.636, 7.675, 2.383], [6.952, 2.891, 7.154], [0.703, 4.678, 8.932], [7.655, 7.461, 2.105], [9.922, 8.718, 3.002], [6.243, 9.564, 3.108], [4.348, 0.306, 2.822], [6.348, 5.125, 2.391], [8.587, 1.629, 5.533], [5.307, 7.014, 3.859], [11.002, 7.335, 9.634], [5.651, 1.585, 9.396], [7.427, 7.741, 7.578], [7.913, 6.552, 10.506], [5.931, 3.609, 4.209], [4.383, 10.393, 9.29], [3.479, 5.077, 9.243], [0.355, 0.52, 6.78], [6.169, 10.297, 7.122], [3.878, 0.983, 0.108], [10.1, 6.051, 6.514], [2.308, 2.539, 5.241], [2.198, 7.413, 8.221], [4.922, 7.313, 6.656], [10.68, 3.111, 2.443], [3.576, 5.883, 2.058], [9.198, 1.137, 8.131], [4.299, 3.175, 2.123], [5.602, 5.153, 11.136], [8.583, 0.927, 10.91], [10.856, 0.517, 1.51], [7.903, 1.967, 2.976], [9.548, 3.897, 8.374]], "Si": [[0.264, 1.624, 2.523], [7.888, 0.969, 4.243], [5.015, 0.388, 10.273], [5.32, 10.698, 3.837], [2.118, 6.372, 1.556], [6.315, 6.659, 7.159], [9.103, 8.214, 1.697]], "Ti": [[1.965, 6.006, 9.385], [3.455, 8.838, 9.107], [10.462, 4.869, 2.112], [3.556, 1.572, 1.792], [4.665, 4.723, 2.942], [8.829, 2.502, 7.097], [9.476, 9.29, 4.698], [11.067, 4.695, 7.099], [10.336, 10.855, 7.744], [7.577, 3.771, 3.15]]}}, "run_times": ["melt and quench on the learned potential PET-MAD-S 1.6 (with VASP's single points, to correct its pressure), 6 runs (97 to 100 atoms): 3,817 to 7,895 s each on 4 vCPUs (AMD EPYC, Intel Xeon).", "r²SCAN+rVV10 relaxation in VASP, 6 runs (97 to 100 atoms): 999 to 3,384 s each on 16 vCPUs (AMD EPYC, Intel Xeon).", "r²SCAN response to a field in VASP, 4 runs (97 to 100 atoms): 1,052 to 2,341 s each on 16 vCPUs (AMD EPYC, Intel Xeon).", "r²SCAN+rVV10 force constants in VASP, 4 runs (97 to 100 atoms): 1,292 to 1,660 s each on 16 vCPUs (AMD EPYC, Intel Xeon).", "r²SCAN+rVV10 elastic constants in VASP, 6 runs (97 to 100 atoms): 1,808 to 5,322 s each on 16 vCPUs (AMD EPYC, Intel Xeon).", "HSE06 levels in VASP, 4 runs (97 to 100 atoms): 279 to 521 s each on 16 vCPUs (AMD EPYC).", "r²SCAN optical spectrum in VASP, 4 runs (97 to 100 atoms): 505 to 1,067 s each on 16 vCPUs (AMD EPYC, Intel Xeon).", "r²SCAN response to a field in VASP (again, by damped steps, as the Born charges had missed their sum rule), 2 runs (100 atoms): 3,302 to 3,334 s each on 16 vCPUs (AMD EPYC)."]}